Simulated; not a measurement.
{"formula": "Na4Pd3O8", "space_group": "R-3m", "property": "spin–orbit splittings at the band edges", "method": {"name": "r²SCAN with spin–orbit coupling", "program": "dft", "known_error": "In our tests on 11 semiconductors with no atom heavier than tellurium, r²SCAN's split-off energies were typically 5% under the measured ones (in Carrier and Wei, arXiv:cond-mat/0403409), while its gaps are usually too narrow, and its spin splittings have had only one test against measurement (Sakano et al., arXiv:1205.3005)."}, "notes": ["The bands, and so the gap, were made self-consistent with spin–orbit coupling, with no atom moved.", "The crystal has an inversion, which with time reversal keeps every level twofold, so no band's spins are split.", "Coordinates of k are in the reciprocal axes of the conventional cell.", "The remaining notes are on the crystal's structure and ground state.", "In our tests on compounds of Rh, Ir, Pd, Pt or Au with oxygen or a halogen, the gap in r²SCAN was typically 30 to 50% narrower than HSE06's, which may itself be too wide."], "values": {"r²SCAN_gap_without_the_coupling_eV": 1.11, "r²SCAN_gap_with_the_coupling_eV": 1.12, "valence_top_at": "zone-boundary point k = (0, 0.5, 1)", "conduction_bottom_at": "near k = (0, 0.42, 1.08)", "valence_spin_splitting_meV": 0, "valence_spin_splitting_coefficient_α_eV_Å": 0, "conduction_spin_splitting_meV": 0, "conduction_spin_splitting_coefficient_α_eV_Å": 0}, "structure": {"cell": {"a": 6.114, "c": 17.065}, "sites": [["Na", "3a", 0, 0, 0], ["Na", "3b", 0, 0, 0.5], ["Na", "6c", 0, 0, 0.3544], ["Pd", "9d", 0.5, 0, 0.5], ["O", "6c", 0, 0, 0.2238], ["O", "18h", 0.1526, 0.8474, 0.1011]], "relaxed_in": "r²SCAN", "starting_structure": "a calculated one from the Alexandria database"}, "ground_state": {"method": "r²SCAN", "program": "dft", "energy_above_hull_meV_per_atom": 46, "magnetic_order": "none"}, "notes_on_the_results": {"notes": ["Without the coupling, neither edge is a threefold level that lies clear of the other bands, so no split-off energy is given."]}, "run_times": {"this_property": ["r²SCAN+SOC single point with band energies (15 atoms, 4×4×4 k-mesh, with a search for the band edges over many further k-points): 11 s on 16 vCPUs (Intel Xeon)."]}}